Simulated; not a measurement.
{"formula": "Cs2Zn2CrTe4", "space_group": "C2/m", "property": "band gap", "method": {"name": "HSE06, without phonons or spin–orbit coupling, but for the values that name the coupling", "program": "dft", "known_error": "In our tests on 44 magnetic insulators of 3d metals, HSE06 missed the measured gap, mostly an edge of absorption, by 0.7 eV on average, and was usually too wide."}, "notes": ["Whether the gap is direct is judged in the zone of the magnetic cell, which is twice as large as the crystal's primitive cell and folds its bands.", "HSE06 can open a false gap in a magnetic chalcogenide, pnictide or intermetallic compound of V, Cr, Fe, Co or Ni that is really a metal, or make a real gap far too wide: in one of our tests three times the measured one.", "That is with the moments along c, and is only an estimate, since a magnet's band edges may be other states in the two methods.", "The remaining notes are on the crystal's structure and ground state.", "r²SCAN+rVV10 can choose the wrong magnetic order, or give one to a crystal that really has none.", "r²SCAN puts the magnetic metals Cr, Fe and Co too low in energy beside many of their compounds, so this crystal's energy above the hull may be too high."], "values": {"band_gap_eV": 2.27, "gap_type": "indirect", "least_direct_gap_eV": 2.43, "band_gap_with_spin_orbit_eV": 2.26}, "structure": {"cell": {"a": 17.391, "b": 4.238, "c": 8.474, "beta": 106.8}, "sites": [["Cs", "4i", 0.1245, 0, 0.544], ["Zn", "4i", 0.3283, 0, 0.0205], ["Cr", "2a", 0, 0, 0], ["Te", "4i", 0.2097, 0, 0.1764], ["Te", "4i", 0.4794, 0, 0.2021]], "relaxed_in": "r²SCAN+rVV10", "starting_structure": "a calculated one from the Alexandria database"}, "ground_state": {"method": "r²SCAN+rVV10", "program": "dft", "energy_above_hull_meV_per_atom": 26, "band_gap_eV": 1.32, "band_gap_with_spin_orbit_eV": 1.31, "magnetic_order": "antiferromagnetic"}, "notes_on_the_results": {"notes": ["The gap with spin–orbit coupling is HSE06's, less the 0.01 eV that the coupling takes from the gap in r²SCAN+rVV10 on this structure."]}, "run_times": {"this_property": ["HSE06 single point with band energies (18 atoms, 24 k-points, bands at 6 k-points, spin-polarised): 69 s on 32 vCPUs (Intel Xeon)."]}}